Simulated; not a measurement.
{"film": "amorphous Ga₂O₃", "defect": "one added H", "method": "Plane-wave PAW DFT in VASP 6.6.1, with the potentials In_d, Ga_d_GW, Zn, O and H, at 450 eV, in a periodic amorphous cell of about 72 metal atoms, made self-consistent at the one k-point (¼, ¼, ¼). Each run begins with a rough one in PBEsol, which in a charged cell gives a BRMIX warning, as it starts from neutral atoms. Every run is a single point at a structure that r²SCAN relaxed in our DFT code, in a cell that a learned potential had quenched. A defect's structure is a minimum from a search about one site. It needn't be the lowest there, nor its charge the stable one. The cell has one defect for about 100 O, and a uniform background cancels any charge. Its O are matched to the perfect film's by the least movement, which also names any vacant site, and a distance from the defect is from the nearest of that site and its H. r²SCAN and LAK are meta-GGAs, and HSE06 is a screened hybrid. A quadrupole coupling, as NMR sees it, is C_Q = eQV_zz/h, where V_zz is the largest principal value in size of the electric field gradient at the nucleus, with the atoms at rest and no spin. η is that tensor's asymmetry, from 0 to 1, and near 1 the sign of C_Q means little. Q is 2.85783 for ²H, −25.58 for ¹⁷O, 772 for ¹¹⁵In, 107 for ⁷¹Ga and 122 for ⁶⁷Zn, in mb (Pyykkö, Mol. Phys. 116, 1328, 2018), the last good to 8%. The cores are frozen, so their polarisation is left out. The atoms described are any H, any hydroxyl's O, the nearest metal to any H on metal and, where electrons are trapped, the nearby metal or pair of metals whose spheres gain most s electrons in r²SCAN. Beside an H, those must also match the metals that hold the electrons in our DFT code. If that leaves no O or no metal, the most changed one is added, which is that within 4 Å whose 1s level the defect moves most, up or down. In, Ga and Zn count as bonded to O within 2.65, 2.35 and 2.5 Å, and to H within 2.45, 2.2 and 2.25, and H to O within 1.3.", "film's_making": "The film is modelled by 8 cubic, periodic and stoichiometric cells of 180 atoms, with no surface and no hydrogen of their own. A learned potential cooled each from a melt, at 10 K/ps from 1,900 to 700 K, at no pressure. r²SCAN relaxed the cells to zero pressure, though a cube keeps a shear stress of about 1 GPa, and aged them: it put a vacancy (neutral, and +2) or a proton at each O, or a hydride beside each metal atom, relaxed, undid that and relaxed again, and kept any form that was over 0.04 eV lower with no O–O or metal–metal bond. A wider search can still find lower ones. A sputtered or ALD film isn't made so, and its structure may differ.", "known_errors": "Against PySCF's r²SCAN with all electrons in 11 small molecules, the gradients at In, Ga and Zn were on average 10 to 12% too small with the usual potentials, and 2 to 4% with semicore ones, which free the next s and p shells. With either they were about 4% too small at O, and 3% too large at H. In four cells of amorphous InGaZnO₄, semicore potentials raised In's by 10%, Ga's by 9% and Zn's by 4%. No value here is corrected for that. In five defects' cells with the usual potentials, a cutoff of 600 eV or four k-points moved an element's in r²SCAN by under 1% on average. No larger cell was tried, and no second code has repeated a film.", "lab_check": "Against seven measured couplings of Zn, Ga and O in crystalline oxides and hydroxides, r²SCAN's median miss was 20%, which misses our bar of 15%, LAK's 20% and HSE06's 18%. r²SCAN's were 20 to 26% too small at three Ga, 43% at the one Zn, and up to 17% too large at three O. With semicore potentials, which we tried afterwards, its median miss was 18%. We found none at In or H, or in a film.", "series": "Quadrupole couplings: added H atoms in amorphous Ga₂O₃", "cell": {"name": "cell 1, site 108", "atoms_with_no_defect": "Ga72 O108", "side_Å": 12.95, "film's_density_g/cm³": 5.26}, "charge": "−1", "hydrogen_is": "a hydroxyl", "atoms_within_4_Å_of_the_defect_or_described_below,_by_their_numbers_in_this_cell,_xyz_in_Å": "H 180: 0.00 0.00 0.00; O 91: -0.93 -0.20 -0.22; O 99: 1.65 -0.15 0.22; Ga 28: -2.16 1.08 -0.17; O 169: 0.59 2.62 0.15; Ga 9: 2.18 -0.03 -1.60; O 84: 0.68 0.68 -2.53; Ga 52: 1.71 -1.62 1.44; Ga 4: 2.20 1.61 0.92; O 149: -1.35 0.64 2.61; O 171: 0.39 -2.90 0.85; Ga 3: 0.72 2.43 -1.71; Ga 34: -1.52 -2.11 -1.81; Ga 51: -0.96 -0.20 -3.11; O 112: 0.63 -1.39 2.99; O 78: 2.63 1.86 -1.15; Ga 66: 0.30 0.35 3.40; O 121: 1.83 1.11 2.72; O 108: -3.37 0.17 1.01; O 109: -2.26 2.76 0.57; O 148: -1.15 2.84 -1.92; O 93: -2.40 -2.72 -0.26; O 142: 0.11 -3.14 -1.89; Ga 62: -1.33 -3.34 1.10; Ga 33: -1.76 2.42 2.30; O 76: 2.75 -2.70 0.19; O 98: -3.57 1.01 -1.36; Ga 15: 1.37 -3.66 -0.55; Ga 55: -3.01 -0.81 2.48", "about_this_form": ["Its H is bonded as at charge +1, and metals nearby trap the two further electrons. Except in Ga-rich films with no In, such forms nearly always lie over their site's form at +1 in HSE06, even with the Fermi level at the conduction edge."], "nuclei": [{"nucleus": "²H of atom 180", "is": "a hydroxyl's H", "neighbours_(and_how_many_O_each_metal_has)": "nearest O at 0.978 and 1.67 Å; its O has Ga at 1.78 Å (4 O)", "C_Q_MHz": {"r²SCAN": 0.243, "LAK": 0.242, "HSE06": 0.244}, "η": {"r²SCAN": 0.06, "LAK": 0.06, "HSE06": 0.06}}, {"nucleus": "¹⁷O of atom 91", "is": "a hydroxyl's O", "neighbours_(and_how_many_O_each_metal_has)": "Ga at 1.78 Å (4 O); H at 0.978 Å", "from_the_defect_Å": 0.98, "in_the_perfect_film": "Ga at 1.83 Å (4 O), Ga at 1.90 Å (4 O), Ga at 1.96 Å (5 O)", "moved_from_there_Å": 1.18, "in_the_perfect_film_in_r²SCAN": {"C_Q_MHz": 5.74, "η": 0.83}, "C_Q_MHz": {"r²SCAN": 6.97, "LAK": 6.91, "HSE06": 7.07}, "η": {"r²SCAN": 0.76, "LAK": 0.77, "HSE06": 0.78}}, {"nucleus": "⁷¹Ga of atom 34", "is": "a metal with a share of the trapped electrons", "neighbours": "O at 1.89, 1.91 and 1.93 Å; nearest metal Ga at 2.37 Å", "from_the_defect_Å": 3.17, "in_the_perfect_film": "O at 1.88, 1.89, 1.91, 1.96 and 2.03 Å; nearest metal Ga at 2.79 Å", "moved_from_there_Å": 0.13, "s_electrons_gained_in_r²SCAN": 0.15, "in_the_perfect_film_in_r²SCAN": {"C_Q_MHz": 9.3, "η": 0.57}, "C_Q_MHz": {"r²SCAN": -27.6, "LAK": -29.0, "HSE06": -28.8}, "η": {"r²SCAN": 0.32, "LAK": 0.3, "HSE06": 0.31}}, {"nucleus": "⁷¹Ga of atom 51", "is": "a metal with a share of the trapped electrons", "neighbours": "O at 1.89, 1.94 and 1.95 Å; nearest metal Ga at 2.37 Å", "from_the_defect_Å": 3.26, "in_the_perfect_film": "O at 1.80, 1.83, 1.85 and 1.90 Å; nearest metal Ga at 2.79 Å", "moved_from_there_Å": 0.42, "s_electrons_gained_in_r²SCAN": 0.11, "in_the_perfect_film_in_r²SCAN": {"C_Q_MHz": 20.4, "η": 0.96}, "C_Q_MHz": {"r²SCAN": -22.1, "LAK": -23.6, "HSE06": -23.4}, "η": {"r²SCAN": 1.0, "LAK": 0.93, "HSE06": 0.96}}], "other_atoms_within_4_Å": {"columns": "the atom (and its neighbours), its distance from the defect in Å, C_Q in MHz in the perfect film in r²SCAN, the same here in r²SCAN, LAK and HSE06, and η here in r²SCAN", "rows": ["O 99 (Ga3) 1.67 5.38 4.58 4.40 4.73 0.72", "Ga 28 (4 O) 2.42 -25.5 -27.0 -27.0 -28.1 0.87", "O 169 (Ga3) 2.69 5.21 5.01 4.79 5.10 0.44", "Ga 9 (4 O) 2.70 30.0 -29.0 -29.0 -30.4 0.97", "O 84 (Ga3) 2.70 5.48 5.84 5.52 6.01 0.32", "Ga 52 (5 O) 2.76 12.4 16.2 16.3 16.5 0.39", "Ga 4 (6 O) 2.88 7.4 6.0 6.0 6.2 0.68", "O 149 (Ga3) 3.01 5.01 5.78 5.45 5.94 0.39", "O 171 (Ga3) 3.04 5.00 5.11 4.72 5.33 0.55", "Ga 3 (5 O) 3.06 -15.3 11.2 11.1 11.3 0.86", "O 112 (Ga3) 3.35 6.09 6.02 5.64 6.22 0.18", "O 78 (Ga4) 3.42 -4.39 -4.37 -4.18 -4.47 0.32", "Ga 66 (4 O) 3.43 22.4 22.8 22.7 23.3 0.09", "O 121 (Ga3) 3.46 4.04 4.19 4.01 4.29 0.45", "O 108 (Ga3) 3.53 5.28 4.49 -4.16 4.72 0.97", "O 109 (Ga3) 3.62 6.82 6.14 5.80 6.29 0.43", "O 148 (Ga3) 3.62 3.58 3.94 3.76 4.05 0.62", "O 93 (Ga3) 3.64 6.04 6.24 5.85 6.43 0.18", "O 142 (Ga3) 3.67 5.33 5.33 4.93 5.58 0.36", "Ga 62 (4 O) 3.76 -13.5 -14.7 -14.6 -15.2 0.47", "Ga 33 (4 O) 3.78 -12.9 -12.2 -12.2 -12.6 0.56", "O 76 (Ga3) 3.86 -4.71 -4.70 -4.45 -4.85 0.91", "O 98 (Ga3) 3.95 5.29 5.14 4.73 5.38 0.52", "Ga 15 (5 O) 3.95 -17.9 -16.8 -16.9 -17.4 0.80", "Ga 55 (5 O) 3.98 21.5 24.3 24.9 25.1 0.68"]}, "run_times": ["r²SCAN ground state, with core levels and field gradients, in VASP, 2 runs (180 to 181 atoms): 492 to 805 s each on 16 vCPUs (AMD EPYC).", "LAK ground state, with core levels and field gradients, in VASP (181 atoms): 845 s on 16 vCPUs (AMD EPYC).", "HSE06 ground state, with core levels and field gradients, in VASP (181 atoms): 2,940 s on 16 vCPUs (Intel Xeon)."]}